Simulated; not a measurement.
{"formula": "C2H4BrN3", "space_group": "P2_1/c", "property": "point defect", "of": {"defect": "H vacancy", "site": ["H", "4e", 0.2862, 0.7042, 0.8113]}, "method": {"name": "r²SCAN+rVV10 supercell at one k-point, searched from several starting structures in PBEsol, corrected for its size, and set against HSE06's band edges", "program": "VASP 6.6.1, with our DFT code for the band edges and the permittivity, and pydefect 0.10.1 for the correction"}, "notes": ["The remaining notes are on the crystal's structure and ground state.", "In a crystal of molecules, the gap in r²SCAN+rVV10 was typically 35 to 45% narrower than by G₀W₀ in our tests."], "caution": "Some of these results are doubtful; see the notes after them.", "structure": {"cell": {"a": 4.832, "b": 10.167, "c": 9.741, "beta": 104.56}, "sites": [["C", "4e", 0.0112, 0.176, 0.117], ["C", "4e", 0.1647, 0.6485, -0.0022], ["H", "4e", 0.0615, 0.0971, 0.1928], ["H", "4e", 0.2633, 0.1377, 0.9712], ["H", "4e", 0.2862, 0.7042, 0.8113], ["H", "4e", 0.2908, 0.5609, 0.0285], ["N", "4e", 0.0161, 0.1946, 0.4345], ["N", "4e", 0.1233, 0.196, 0.0087], ["N", "4e", 0.1737, 0.7261, 0.8857], ["Br", "4e", 0.4647, 0.063, 0.7955]], "relaxed_in": "r²SCAN+rVV10", "starting_structure": "a measured one from the Crystallography Open Database"}, "values": {"stable_charges": null, "transition_levels": null, "formation_energy_with_fermi_level_at_valence_band_top_eV": null, "formation_energy_with_fermi_level_in_mid_gap_eV": null}, "ground_state": {"method": "r²SCAN+rVV10", "program": "our DFT code", "energy_above_hull_meV_per_atom": 216, "magnetic_order": "none"}, "notes_on_the_results": {"notes": ["Charges from +1 to −3 were calculated, in a supercell of 80 atoms whose images lie 9.7 Å apart. There, at one mean-value k-point, away from Γ, VASP relaxed nine defect structures with PBEsol, and then, with r²SCAN+rVV10, the best at each charge that the defect held. A relaxation stops, often at its first step in the second functional, once it is predicted to gain under 4 meV more in the first or 8 meV in the second, and that gain is counted. One that runs out of steps may have up to 50 meV left. The size correction (after Kumagai and Oba) uses a static permittivity of 4.0 to 6.1 by axis. Of two sites it is on the one that is lowest at a charge of −1, by 0.12 eV in PBEsol. Its other charges were started only there, and on another site its levels may differ. Of the four sites that H has, only three were calculated.", "The band edges are HSE06's, by our DFT code, 5.3 eV apart. Aligned by the mean electrostatic potential, HSE06's valence-band top lies 0.44 eV below r²SCAN+rVV10's, and its conduction-band bottom 0.53 eV above r²SCAN+rVV10's, whose gap is 4.32 eV with the supercell's settings. Unless it is said below, a deep level stays put while those edges move, so its depth changes by that edge's shift.", "The defect's levels aren't settled, since at a charge of +1 the whole cell rearranged.", "The study goes on without counting those runs of the defect, so none of the numbers below is settled. That leaves no calculated state at a charge of +1, though one there may be stable. It may lie far lower, so any formation energy below may be far too high, and any charge beyond those that were calculated is a guess. As the Fermi level rises through the gap, the defect's charge goes from 0 to −1. (0/−1) lies 1.31 eV above the valence-band top and 3.98 eV below the conduction-band bottom.", "At a charge of −1, its nearest N (at first 1.03 Å away) moves about 0.1 Å outwards. At a charge of 0, with one unpaired electron and 92% of the atoms' spin on one Br and one N, its nearest N (at first 1.03 Å away) moves about 0.2 Å inwards.", "Formation energy, not settled: 0.49 eV with the Fermi level in mid-gap (1.83 eV at the valence-band top and −2.16 eV at the conduction-band bottom), with a chemical potential, counted from the element at 0 K, of −0.63 eV for H, in equilibrium with Br₂ gas at 1000 K and 1 bar and solid NH₄Br from the Materials Project. By these energies the crystal can't form from Br₂, H₂ and N₂ at 1000 K and 1 bar (−1.08 eV for Br, −0.71 eV for H and −1.03 eV for N), so, of the growths that its competing phases allow, the one that needs the least of those gases is taken, whether or not it is the best. Where the energy is below zero, the defect would form until it had moved the Fermi level. These energies put the crystal 207 meV per atom above its competing phases of other formulas, so it is taken as level with them, which narrows the chemical potentials' range or fixes them.", "At a charge of 0 the defect can capture an electron from the conduction-band bottom, which frees 3.98 eV. Its luminescence isn't settled, since its levels aren't, so these numbers are only for information. The atoms then move, by 8.3 amu^½ Å in mass-weighted distance, and give 1.81 eV to phonons, so the emission peaks at 2.17 eV. Of that relaxation, 0.32 eV is the correction for the cell's size, mostly for the ions' polarisation beyond it. The motion and its forces are only those within the cell. By the forces that set off that motion, the phonons' mean energy is 45 meV, and so the Huang–Rhys factor is 40. That makes the band 0.68 eV wide at half its height in the cold, and 0.80 eV at 300 K. The two states' parabolas cross 0.65 eV up, which is the classical barrier to capture without light. Any error in HSE06's gap passes into these energies.", "At a charge of +1 at least one starting structure didn't settle, or rearranged the whole cell, and is left out. It didn't settle on every site, so a lower one may have been missed.", "These further numbers aren't settled. A state at a charge of +1 isn't counted, since the whole cell rearranged. If it is counted, then by r²SCAN+rVV10's own states, at +1, 0 and −1, (+1/0) lies 1.03 eV above the valence-band top.", "The remaining notes are on the crystal's structure and ground state.", "Its volume ends 5% smaller than in the measured structure from which it began. The calculation leaves out thermal and zero-point expansion."], "on_the_method": {"known_error": "This sort of defect wasn't checked systematically, but donors' levels deeper than 0.1 eV were 0.4 eV from measured ones on average, and anion vacancies' 0.6 eV; formation energies were 0.5 eV off for Schottky and Frenkel pairs, nearly all in halides, and a like calculation of neutral oxygen vacancies was 0.8 eV off."}}, "run_times": {"this_property": ["Our DFT code, r²SCAN single point (40 atoms, 24 k-points): 13 s on 4 vCPUs (AMD EPYC).", "Our DFT code, r²SCAN single point (40 atoms, 84 k-points): 12 s on 16 vCPUs (AMD EPYC).", "Our DFT code, r²SCAN single point with band energies, 4 runs (40 atoms): from 10 s (24 k-points, bands at 45 k-points) to 16 s (24 k-points, bands at 73 k-points) on 16 vCPUs, summing to 48 s.", "Our DFT code, HSE06 single point with band energies (40 atoms, 12 k-points, bands at 4 k-points): 2.5 min on 16 vCPUs (Intel Xeon).", "Our DFT code, r²SCAN DFPT Γ-point phonons, permittivity and Born charges with their ground state (40 atoms, 24 k-points, further k-points of its own for the field's response): 2.0 min on 16 vCPUs (Intel Xeon).", "pydefect, finite-size charge corrections, 11 runs: 2 to 4 s each on 4 vCPUs, summing to 24 s.", "Its runs, timed or not, include those on the perfect crystal, and any on an element, but not those behind its hull of competing phases."]}}